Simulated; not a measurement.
{"formula": "NaCaSiO3(OH)", "space_group": "P2_1", "property": "Seebeck coefficient against doping and temperature", "of": {"carriers": "electrons"}, "method": {"name": "Boltzmann equation at a constant relaxation time, on r²SCAN's bands with spin–orbit coupling", "program": "The DFT code and BoltzTraP2 26.3.1", "known_error": "In our only tests with gaps over 1 eV in r²SCAN, on three oxides and TiCoSb, whose gaps reach 2.2 eV, it fell short of all 14 measured coefficients, typically by a third."}, "notes": ["BoltzTraP2 interpolated the bands from 178 k-points that symmetry leaves distinct, and misses further points near the edges by about 1 meV.", "Each mass is that of one parabolic band with as many electrons and the same conductivity or Seebeck coefficient.", "The values without an axis are for grains of all orientations side by side. In so low a symmetry the axes are the conductivity's principal ones, which are found anew at each doping and temperature.", "While one sign of carrier conducts, the coefficient depends on how the relaxation time changes with energy, and not on its length. The second set of values has scattering in proportion to the density of states, which in doped crystals missed measurements by more, nearly always falling short, and sometimes had the wrong sign.", "The highest power factor is sought among the dopings of 10¹⁷ to 10²¹ per cm³ that give the coefficient the carriers' own sign, and leave the Fermi level within 0.5 eV of the gap.", "Doping only moves the Fermi level in the static crystal's bands, which is crude at 10²¹ per cm³. Phonon drag and polarons are left out, and whether the crystal can be so doped or so heated isn't calculated.", "The remaining notes are on the crystal's structure and ground state.", "The gap in r²SCAN is typically 20 to 30% too narrow, by our tests."], "caution": "Some of these results are doubtful; see the notes after them.", "structure": {"cell": {"a": 5.4, "b": 7.033, "c": 5.453, "beta": 116.46}, "sites": [["Na", "2a", 0.1376, 0, 0.2572], ["Ca", "2a", 0.504, 0.2516, -0.007], ["H", "2a", 0.4603, 0.268, 0.4639], ["Si", "2a", 0.1566, 0.5116, 0.3737], ["O", "2a", 0.1755, 0.0024, 0.802], ["O", "2a", 0.2651, 0.5047, 0.7032], ["O", "2a", 0.2885, 0.6928, 0.2884], ["O", "2a", 0.2888, 0.315, 0.2948]], "relaxed_in": "r²SCAN", "starting_structure": "a measured one from the Crystallography Open Database"}, "values": {"net_doping_per_cm3": [1e+18, 1e+19, 1e+20, 1e+21], "seebeck_coefficient_microvolt_per_K": {"300 K": [-397, -207, -66, null], "600 K": [-487, -292, -120, null], "900 K": [-541, -344, -161, null]}, "seebeck_coefficient_with_scattering_by_density_of_states_microvolt_per_K": {"300 K": [-348, -165, -42, null], "600 K": [-439, -245, -85, null], "900 K": [-491, -296, -120, null]}, "seebeck_coefficient_by_axis_microvolt_per_K": {"best conducting": {"300 K": [-397, -206, -66, null], "600 K": [-487, -292, -121, null], "900 K": [-541, -345, -162, null]}, "second": {"300 K": [-397, -207, -66, null], "600 K": [-487, -292, -120, null], "900 K": [-541, -344, -161, null]}, "third": {"300 K": [-397, -207, -66, null], "600 K": [-487, -292, -120, null], "900 K": [-541, -344, -161, null]}}, "conductivity_over_relaxation_time_1e18_per_ohm_m_s": {"300 K": [0.059, 0.58, 5.6, null], "600 K": [0.057, 0.57, 5.5, null], "900 K": [0.056, 0.56, 5.4, null]}, "conductivity_over_relaxation_time_by_axis_1e18_per_ohm_m_s": {"best conducting": {"300 K": [0.061, 0.6, 5.7, null], "600 K": [0.059, 0.59, 5.7, null], "900 K": [0.058, 0.57, 5.6, null]}, "second": {"300 K": [0.06, 0.59, 5.7, null], "600 K": [0.058, 0.58, 5.6, null], "900 K": [0.057, 0.57, 5.5, null]}, "third": {"300 K": [0.056, 0.56, 5.3, null], "600 K": [0.055, 0.54, 5.3, null], "900 K": [0.053, 0.53, 5.2, null]}}, "fermi_level_above_the_conduction_band_bottom_eV": {"300 K": [-0.05, 0.02, 0.16, null], "600 K": [-0.16, -0.04, 0.15, null], "900 K": [-0.29, -0.11, 0.12, null]}, "conductivity_mass_in_electron_masses": {"300 K": [0.48, 0.48, 0.5, null], "600 K": [0.49, 0.49, 0.51, null], "900 K": [0.5, 0.51, 0.52, null]}, "seebeck_mass_in_electron_masses": {"300 K": [0.47, 0.47, 0.48, null], "600 K": [0.48, 0.48, 0.49, null], "900 K": [0.48, 0.48, 0.49, null]}, "highest_power_factor_over_relaxation_time_1e10_W_per_m_K2_s": {"300 K": 2.8, "600 K": 8.0, "900 K": 14}, "doping_at_that_power_factor_per_cm3": {"300 K": 3e+19, "600 K": 9e+19, "900 K": 1e+20}, "seebeck_coefficient_at_that_power_factor_microvolt_per_K": {"300 K": -130, "600 K": -130, "900 K": -135}, "gap_of_these_bands_eV": 5.24}, "ground_state": {"method": "r²SCAN", "program": "dft", "energy_above_hull_meV_per_atom": 0, "magnetic_order": "none"}, "notes_on_the_results": {"notes": ["The bands have a gap of 5.24 eV, against a gap of 5.24 eV without spin–orbit coupling.", "Within 0.3 eV of their bottom, the conduction bands have minima at Γ (one valley).", "A null Seebeck coefficient at one doping is where the Fermi level would lie over 0.5 eV beyond the gap, which wasn't calculated."]}, "run_times": {"this_property": ["r²SCAN+SOC single point with band energies, 3 runs (16 atoms, 48 k-points): from 22 s (bands at 42 k-points) to 30 s (bands at 92 k-points) on 16 vCPUs (AMD EPYC), summing to 79 s.", "BoltzTraP2, band interpolation and Boltzmann transport (16 atoms, 20 bands, 178 irreducible k-points): 12 s on 4 vCPUs (AMD EPYC).", "BoltzTraP2, band interpolation and search for valleys (16 atoms, 20 bands, 178 irreducible k-points): 5 s on 4 vCPUs (AMD EPYC).", "Together these used 22 vCPU-minutes."]}}